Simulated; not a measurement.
{"formula": "Cu2B2SeS3", "space_group": "C2", "property": "Seebeck coefficient against doping and temperature", "of": {"carriers": "holes"}, "method": {"name": "Boltzmann equation at a constant relaxation time, on r²SCAN's bands with spin–orbit coupling", "program": "The DFT code and BoltzTraP2 26.3.1"}, "notes": ["BoltzTraP2 interpolated the bands from 401 k-points that symmetry leaves distinct, and misses further points near the edges by about 1 meV.", "Each mass is that of one parabolic band with as many holes and the same conductivity or Seebeck coefficient.", "The values without an axis are for grains of all orientations side by side. In so low a symmetry the axes are the conductivity's principal ones, which are found anew at each doping and temperature.", "While one sign of carrier conducts, the coefficient depends on how the relaxation time changes with energy, and not on its length. The second set of values has scattering in proportion to the density of states, which in doped crystals missed measurements by more, nearly always falling short, and sometimes had the wrong sign.", "Doping only moves the Fermi level in the static crystal's bands, which is crude at 10²¹ per cm³. Phonon drag and polarons are left out, and whether the crystal can be so doped or so heated isn't calculated.", "The remaining notes are on the crystal's structure and ground state.", "r²SCAN puts Cu's and Ag's filled d levels too high, so such a compound's gap is typically 0.6 to 1.1 eV too narrow, and can close."], "caution": "Some of these results are doubtful; see the notes after them.", "values": {"net_doping_per_cm3": [1e+18, 1e+19, 1e+20, 1e+21], "seebeck_coefficient_microvolt_per_K": {"300 K": [488, 296, 146, 78], "600 K": [648, 451, 269, 137], "900 K": [737, 539, 346, 176]}, "seebeck_coefficient_with_scattering_by_density_of_states_microvolt_per_K": {"300 K": [397, 206, 55, -4], "600 K": [519, 323, 140, 20], "900 K": [605, 408, 216, 59]}, "seebeck_coefficient_by_axis_microvolt_per_K": {"best conducting": {"300 K": [487, 296, 144, 65], "600 K": [634, 437, 254, 113], "900 K": [714, 517, 323, 152]}, "second": {"300 K": [490, 299, 147, 85], "600 K": [654, 457, 276, 146], "900 K": [746, 549, 356, 186]}, "third": {"300 K": [482, 292, 159, 131], "600 K": [713, 518, 341, 203], "900 K": [807, 609, 415, 231]}}, "conductivity_over_relaxation_time_1e18_per_ohm_m_s": {"300 K": [0.042, 0.41, 3.6, 24], "600 K": [0.03, 0.3, 2.8, 21], "900 K": [0.021, 0.21, 2.1, 17]}, "conductivity_over_relaxation_time_by_axis_1e18_per_ohm_m_s": {"best conducting": {"300 K": [0.079, 0.78, 6.8, 42], "600 K": [0.054, 0.54, 5.0, 34], "900 K": [0.035, 0.35, 3.4, 26]}, "second": {"300 K": [0.036, 0.35, 3.1, 22], "600 K": [0.026, 0.26, 2.5, 19], "900 K": [0.02, 0.2, 1.9, 16]}, "third": {"300 K": [0.0099, 0.096, 0.8, 8.4], "600 K": [0.0087, 0.087, 0.86, 9.3], "900 K": [0.0088, 0.088, 0.88, 8.9]}}, "undoped_seebeck_coefficient_microvolt_per_K": {"900 K": -485}, "undoped_seebeck_coefficient_with_scattering_by_density_of_states_microvolt_per_K": {"900 K": -878}, "undoped_seebeck_coefficient_by_axis_microvolt_per_K": {"best conducting": {"900 K": -298}, "second": {"900 K": -543}, "third": {"900 K": -704}}, "undoped_conductivity_over_relaxation_time_1e18_per_ohm_m_s": {"900 K": 9.1e-05}, "undoped_conductivity_over_relaxation_time_by_axis_1e18_per_ohm_m_s": {"best conducting": {"900 K": 0.00011}, "second": {"900 K": 9.3e-05}, "third": {"900 K": 7e-05}}, "undoped_carriers_of_each_sign_per_cm3": {"900 K": 1200000000000000.0}, "fermi_level_below_the_valence_band_top_eV": {"300 K": [-0.08, -0.01, 0.07, 0.21], "600 K": [-0.24, -0.12, 0.01, 0.17], "900 K": [-0.44, -0.26, -0.08, 0.12]}, "conductivity_mass_in_electron_masses": {"300 K": [0.68, 0.69, 0.79, 1.2], "600 K": [0.95, 0.95, 1.0, 1.4], "900 K": [1.3, 1.3, 1.4, 1.7]}, "seebeck_mass_in_electron_masses": {"300 K": [0.96, 0.99, 1.3, 2.7], "600 K": [1.6, 1.7, 1.8, 2.7], "900 K": [2.2, 2.2, 2.3, 2.6]}, "highest_power_factor_over_relaxation_time_1e10_W_per_m_K2_s": {"300 K": 15, "600 K": 39, "900 K": 53}, "doping_at_that_power_factor_per_cm3": {"300 K": 1e+21, "600 K": 1e+21, "900 K": 1e+21}, "seebeck_coefficient_at_that_power_factor_microvolt_per_K": {"300 K": 78, "600 K": 137, "900 K": 176}, "with_a_coefficient_of_at_least_100_microvolt_per_K": {"highest_power_factor_over_relaxation_time_1e10_W_per_m_K2_s": {"300 K": 11}, "doping_at_that_power_factor_per_cm3": {"300 K": 4e+20}, "seebeck_coefficient_at_that_power_factor_microvolt_per_K": {"300 K": 101}}, "gap_of_these_bands_eV": 1.8}, "structure": {"cell": {"a": 10.436, "b": 5.014, "c": 5.116, "beta": 118.37}, "sites": [["Cu", "4c", 0.1335, 0, 0.8728], ["B", "4c", 0.1283, 0.5226, 0.3879], ["Se", "2a", 0, 0.3104, 0], ["S", "2b", 0, 0.7168, 0.5], ["S", "4c", 0.2499, 0.7674, 0.3059]], "relaxed_in": "r²SCAN", "starting_structure": "a calculated one from the Open Quantum Materials Database"}, "ground_state": {"method": "r²SCAN", "program": "dft", "energy_above_hull_meV_per_atom": 21, "magnetic_order": "none"}, "notes_on_the_results": {"notes": ["The bands have a gap of 1.80 eV, against a gap of 1.80 eV without spin–orbit coupling.", "Within 0.3 eV of their top, the valence bands have maxima at Γ (one valley), at a point near k = (0.67, 0, −0.63) (2 valleys, with one spin, 0.20 eV lower), at Γ (one valley, 0.25 eV lower), at a point near k = (0, 0.6, 0) (2 valleys, with one spin, 0.25 eV lower) and further off at other points. Here k is in the reciprocal axes of the conventional cell. Valleys with a barrier of under 15 meV between them count as one. Where the coupling parts the spins, a valley that is named for a point may lie beside it.", "The undoped values hang on the gap, and the coefficient above all on the assumption that electrons and holes have the same relaxation time. At 900 K they hold only for a perfect crystal, since a real one's defects can outnumber so few carriers. At 900 K the coefficient can be tens of μV/K off, since the sums count no state over 18 kT from the Fermi level. At 300 and 600 K the gap is too wide for the sums to give them.", "The highest power factor is sought among the dopings of 10¹⁷ to 10²¹ per cm³ that give the coefficient the carriers' own sign, and leave the Fermi level within 0.5 eV of the gap. At 300, 600 and 900 K it is still rising at one of those limits. At 300 K its coefficient is under 100 μV/K in size, so the carriers' own conduction of heat would leave a poor thermoelectric."], "on_the_method": {"known_error": "In our only tests with gaps over 1 eV in r²SCAN, on three oxides and TiCoSb, whose gaps reach 2.2 eV, it fell short of all 14 measured coefficients, typically by a third."}}, "run_times": {"this_property": ["r²SCAN+SOC single point with band energies, 3 runs (8 atoms, 75 k-points): from 17 s (bands at 94 k-points) to 27 s (bands at 191 k-points) on 16 vCPUs (AMD EPYC), summing to 69 s.", "BoltzTraP2, band interpolation and Boltzmann transport (8 atoms, 16 bands, 401 irreducible k-points): 9 s on 4 vCPUs (AMD EPYC).", "BoltzTraP2, band interpolation and search for valleys (8 atoms, 16 bands, 401 irreducible k-points): 5 s on 4 vCPUs (AMD EPYC).", "Together these used 19 vCPU-minutes."]}}